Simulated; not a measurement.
{"material": "amorphous SiO₂/largely crystalline HfO₂ with an oxide layer of 75% Be and 25% Sr", "family": "dipole layers between amorphous silica and largely crystalline hafnia", "design": {"dopant": "Be", "codopant": "Sr", "share": 25}, "added_cations_1e14_per_cm2": {"Be": 5.44, "Sr": 1.81}, "method": "Learned potentials made this structure. NEP89 quenched the two films, and PET-MAD relaxed them, and then, with every mass set to 25 u, melted the middle of the stack at 5000 K, held it at 3200 K for 4.5 ps, cooled it to 1400 K in 9 ps and then to 100 K, and relaxed it. r²SCAN at 500 eV (PAW, Γ point, dipole correction) then relaxed it for up to 12 steps, towards 0.12 eV/Å. Atoms tagged 0 stayed where the potentials put them, and those tagged 2 moved as one body. The undoped stacks' and crystalline oxides' values were calculated beforehand in the DFT code, with the same PAW files. A threshold shift is the vacuum step of a blank, which is the same stack with a layer of HfO₂, less this stack's.", "check_against_measurements": "This method missed its check: for six elements, differences between mean shifts were 0.32 V off, where 0.25 was allowed and predicting no change gives 0.44. That supports a large change's direction, and not its size. The other quantities are unchecked. No measured shift was compared for Be. Measured with Sr alone, in other stacks: the most negative of five caps of unknown dose (Kirsch et al., Applied Physics Letters, 2008), whose shifts were 0.25 to 0.6 V in size (Sivasubramani et al., VLSI Symposium 2007).", "limits": "There is no silicon channel, gate metal or fixed charge, and the layer was put at the interface by hand. The potentials have no explicit long-range electrostatics. PET-MAD's energies favour large dipoles more than r²SCAN's do, so it probably exaggerates differences between layers. The slab's free faces can set its gap. The melt's height is fixed by an assumed volume for each oxide, which the added thickness mostly repeats.", "note": "This is one small glass. Its step scatters from glass to glass by 0.6 to 1.2 V, depending on the layer, so only the mean of many is a prediction. A state's shares are as the DFT code divides it among the atoms, and another division would give other shares.", "zero_of_the_shifts": "The blank only adds HfO₂ to HfO₂, which should shift nothing, yet its vacuum step lies 0.26 ± 0.05 V from that of the stack with no layer, for an unknown cause. So the zero of these shifts is unsure by about that much, and those from the blank were mostly more negative than the measured ones.", "threshold_shift_of_all_cells_V": {"mean": -0.321, "standard_error": 0.072, "cells": 128, "mean_from_the_stack_with_no_layer": -0.056}, "r2SCAN": {"vacuum_step_hafnia_less_silica_eV": -1.218, "slab_gap_eV": 4.122, "highest_filled_state_shares": {"O": 0.95, "Si": 0.01, "Hf": 0.03, "Be": 0.01, "Sr": 0.0}, "lowest_empty_state_shares": {"O": 0.39, "Si": 0.0, "Hf": 0.61, "Be": 0.0, "Sr": 0.0}, "threshold_shift_V": 0.163, "largest_force_left_eV_per_angstrom": 0.05, "dopants": {"Be": {"effective_coordination_number": 3.2, "oxygen_bond_angstrom": 1.584, "share_of_its_oxygens_on_Si": 0.58, "share_of_its_oxygens_on_Hf": 0.53}, "Sr": {"effective_coordination_number": 5.59, "oxygen_bond_angstrom": 2.558, "share_of_its_oxygens_on_Si": 0.69, "share_of_its_oxygens_on_Hf": 0.46}}, "Si_O_Si_bridges": 40, "oxygens_on_one_Si": 16, "O_O_bonds": 0}, "structure_from_the_learned_potentials": {"cell_angstrom": [10.5, 10.5, 28.0], "elements": "O Si O O O Si Si Si Si O O Si O O Si O O Si O O O Si O O O O O Si Si Si O O O O O Si O Si O Si O O O Si Si O O O Si Si O O Si O Si O O O O O O Si O O Si O O O O O O Si Hf O O Hf O Hf O Hf O O Hf O Hf O O O O O Hf Hf Hf O O Hf O O O Hf O Hf O Hf O O O O Hf Hf Hf Hf O Hf O O O Hf O O O O O Hf O Hf O O O O Hf O O O O Hf O O O O O Hf O O Be Be Be O O Be Sr O O O Sr O O Be Be O", "tags": "0001011010000111101011011110001101000101110000011001111010000110010101112222112111222211111122212211222211112211122221122121221111122111212222111111111111111111", "positions_angstrom": [[9.705, 2.914, 5.318], [5.353, 4.503, 6.729], [2.316, 9.972, 5.842], [5.773, 3.868, 10.765], [0.91, 6.389, 7.658], [8.442, 6.57, 15.885], [2.827, 10.051, 11.762], [0.956, 6.766, 6.059], [2.208, 7.243, 11.601], [6.154, 0.969, 7.924], [7.594, 1.298, 5.756], [10.492, 2.656, 8.468], [0.578, 3.699, 7.373], [7.91, 8.453, 10.228], [4.656, 2.719, 11.265], [1.597, 7.249, 10.096], [2.369, 10.301, 10.206], [9.18, 1.547, 6.094], [5.615, 9.907, 9.85], [6.654, 5.392, 6.349], [0.685, 4.639, 11.582], [1.766, 9.103, 16.228], [1.204, 1.643, 8.846], [9.686, 9.634, 12.877], [9.771, 6.235, 14.994], [4.128, 10.478, 12.641], [7.25, 6.821, 14.816], [7.882, 5.614, 7.355], [3.874, 9.891, 6.379], [2.011, 6.292, 8.844], [1.056, 7.468, 12.726], [6.619, 6.164, 10.137], [5.508, 2.968, 6.212], [2.961, 5.818, 11.824], [10.183, 0.298, 5.745], [0.75, 9.684, 6.308], [4.953, 0.424, 5.676], [8.001, 6.99, 9.647], [9.308, 1.839, 7.693], [2.233, 4.551, 11.072], [10.218, 0.05, 10.364], [3.103, 3.258, 11.388], [0.666, 5.363, 5.236], [6.073, 1.426, 6.358], [3.725, 6.947, 6.541], [9.153, 5.271, 6.51], [5.13, 4.514, 8.35], [2.216, 4.813, 9.464], [9.722, 4.637, 10.807], [10.303, 4.247, 6.051], [4.221, 5.457, 6.084], [9.908, 3.476, 9.704], [0.991, 0.096, 9.346], [9.528, 1.744, 12.449], [6.285, 4.694, 9.467], [3.804, 10.355, 7.943], [8.576, 4.25, 11.845], [2.442, 7.147, 5.605], [4.506, 8.368, 6.304], [0.769, 9.697, 7.941], [0.193, 8.203, 5.842], [6.774, 9.448, 10.908], [3.288, 8.443, 11.709], [7.91, 7.113, 8.005], [4.909, 0.551, 8.893], [1.539, 10.341, 12.636], [7.689, 4.542, 8.576], [4.54, 1.725, 9.964], [3.37, 6.848, 8.138], [1.319, 8.885, 14.673], [9.287, 6.117, 10.191], [9.322, 0.258, 11.77], [0.842, 6.574, 22.326], [0.833, 2.571, 20.757], [0.841, 5.097, 20.942], [4.34, 1.32, 22.338], [4.041, 3.362, 16.823], [6.092, 0.14, 16.636], [2.591, 5.423, 22.758], [0.833, 3.218, 18.365], [4.66, 6.408, 17.324], [9.99, 1.586, 18.404], [6.089, 3.983, 21.232], [6.091, 0.171, 22.764], [0.838, 1.316, 22.337], [7.837, 10.35, 20.943], [5.456, 4.916, 14.787], [2.745, 3.94, 19.074], [2.394, 9.214, 19.098], [2.745, 6.725, 18.741], [5.334, 6.911, 15.433], [4.243, 2.399, 18.631], [7.84, 6.572, 22.328], [4.336, 7.82, 20.75], [0.84, 10.352, 20.936], [1.068, 6.842, 14.751], [2.588, 2.613, 22.712], [7.835, 2.573, 20.752], [1.074, 10.474, 16.683], [0.912, 0.145, 18.671], [6.092, 7.863, 22.705], [7.839, 1.321, 22.336], [4.34, 10.348, 20.949], [2.59, 3.981, 21.236], [7.05, 2.28, 16.698], [4.523, 7.768, 13.949], [2.243, 1.57, 18.745], [8.545, 7.981, 16.703], [6.089, 9.234, 21.233], [9.589, 9.237, 21.222], [6.136, 3.033, 14.982], [2.973, 5.212, 17.353], [4.749, 0.624, 17.924], [4.34, 6.567, 22.333], [2.583, 7.866, 22.703], [9.582, 2.617, 22.714], [7.835, 7.822, 20.743], [0.724, 7.143, 18.726], [9.276, 6.658, 18.893], [9.591, 5.428, 22.756], [4.339, 5.096, 20.942], [8.172, 5.352, 16.914], [9.59, 7.868, 22.693], [4.201, 8.193, 18.324], [4.336, 2.569, 20.753], [2.588, 9.234, 21.228], [5.517, 1.03, 14.922], [0.877, 5.267, 17.889], [0.924, 7.791, 16.79], [6.045, 8.735, 19.156], [7.996, 8.527, 18.49], [9.591, 0.173, 22.754], [6.09, 5.421, 22.756], [9.864, 9.191, 19.094], [5.095, 2.386, 12.772], [7.914, 2.21, 18.509], [2.585, 0.171, 22.757], [2.516, 5.793, 15.485], [7.839, 5.1, 20.94], [0.842, 7.822, 20.739], [6.086, 2.614, 22.707], [9.588, 3.985, 21.237], [5.856, 8.663, 16.606], [1.497, 3.057, 16.505], [4.754, 8.774, 12.795], [8.566, 2.941, 12.716], [2.907, 2.693, 15.867], [3.295, 8.87, 16.587], [7.708, 3.177, 13.946], [8.918, 5.301, 18.246], [6.674, 5.715, 12.704], [6.118, 3.177, 19.074], [7.728, 0.198, 11.353], [3.079, 1.899, 14.595], [0.74, 1.379, 14.413], [9.296, 3.899, 18.935], [6.106, 8.588, 12.079], [4.31, 1.252, 13.753], [0.624, 9.155, 13.111], [7.664, 0.128, 18.026]]}, "structure_after_r2SCAN": {"cell_angstrom": [10.5, 10.5, 28.0], "elements": "O Si O O O Si Si Si Si O O Si O O Si O O Si O O O Si O O O O O Si Si Si O O O O O Si O Si O Si O O O Si Si O O O Si Si O O Si O Si O O O O O O Si O O Si O O O O O O Si Hf O O Hf O Hf O Hf O O Hf O Hf O O O O O Hf Hf Hf O O Hf O O O Hf O Hf O Hf O O O O Hf Hf Hf Hf O Hf O O O Hf O O O O O Hf O Hf O O O O Hf O O O O Hf O O O O O Hf O O Be Be Be O O Be Sr O O O Sr O O Be Be O", "tags": "0001011010000111101011011110001101000101110000011001111010000110010101112222112111222211111122212211222211112211122221122121221111122111212222111111111111111111", "positions_angstrom": [[9.705, 2.914, 5.318], [5.353, 4.503, 6.729], [2.316, 9.972, 5.842], [5.746, 3.85, 10.752], [0.91, 6.389, 7.658], [8.22, 6.531, 15.681], [2.715, 10.03, 11.7], [0.956, 6.766, 6.059], [2.128, 7.23, 11.571], [6.154, 0.969, 7.924], [7.594, 1.298, 5.756], [10.492, 2.656, 8.468], [0.578, 3.699, 7.373], [7.852, 8.436, 10.256], [4.596, 2.726, 11.224], [1.562, 7.26, 10.056], [2.315, 10.266, 10.143], [9.18, 1.547, 6.094], [5.564, 9.873, 9.82], [6.654, 5.392, 6.349], [0.641, 4.631, 11.574], [1.564, 9.04, 16.072], [1.204, 1.643, 8.846], [9.562, 9.636, 12.805], [9.509, 6.095, 14.775], [4.0, 10.503, 12.55], [7.047, 6.863, 14.622], [7.882, 5.614, 7.355], [3.874, 9.891, 6.379], [2.011, 6.292, 8.844], [0.894, 7.445, 12.593], [6.601, 6.154, 10.119], [5.508, 2.968, 6.212], [2.904, 5.82, 11.8], [10.183, 0.298, 5.745], [0.75, 9.684, 6.308], [4.953, 0.424, 5.676], [7.985, 6.991, 9.646], [9.308, 1.839, 7.693], [2.183, 4.547, 11.059], [10.132, 0.062, 10.296], [3.047, 3.247, 11.328], [0.666, 5.363, 5.236], [6.073, 1.426, 6.358], [3.725, 6.947, 6.541], [9.153, 5.271, 6.51], [5.13, 4.514, 8.35], [2.188, 4.812, 9.453], [9.69, 4.636, 10.788], [10.303, 4.247, 6.051], [4.221, 5.457, 6.084], [9.894, 3.475, 9.692], [0.941, 0.1, 9.322], [9.406, 1.744, 12.364], [6.283, 4.682, 9.461], [3.804, 10.355, 7.943], [8.522, 4.244, 11.793], [2.442, 7.147, 5.605], [4.506, 8.368, 6.304], [0.769, 9.697, 7.941], [0.193, 8.203, 5.842], [6.694, 9.425, 10.903], [3.202, 8.428, 11.699], [7.91, 7.113, 8.005], [4.909, 0.551, 8.893], [1.399, 10.311, 12.522], [7.689, 4.542, 8.576], [4.518, 1.718, 9.948], [3.37, 6.848, 8.138], [1.19, 8.83, 14.51], [9.276, 6.122, 10.183], [9.217, 0.259, 11.689], [0.313, 6.456, 22.105], [0.305, 2.453, 20.537], [0.313, 4.979, 20.721], [3.811, 1.202, 22.118], [3.607, 3.348, 16.647], [5.696, 0.063, 16.482], [2.063, 5.305, 22.537], [0.359, 3.135, 18.106], [4.198, 6.38, 17.142], [9.519, 1.499, 18.108], [5.561, 3.865, 21.011], [5.563, 0.053, 22.544], [0.31, 1.198, 22.117], [7.309, 10.232, 20.723], [5.264, 4.885, 14.649], [2.229, 3.847, 18.852], [1.851, 9.069, 18.888], [2.235, 6.569, 18.634], [5.162, 6.859, 15.351], [3.756, 2.321, 18.421], [7.312, 6.454, 22.108], [3.808, 7.702, 20.53], [0.311, 10.234, 20.716], [0.792, 6.772, 14.596], [2.06, 2.495, 22.492], [7.306, 2.455, 20.532], [0.747, 10.346, 16.512], [0.398, 0.064, 18.464], [5.564, 7.745, 22.485], [7.31, 1.203, 22.116], [3.812, 10.23, 20.728], [2.061, 3.863, 21.016], [6.663, 2.177, 16.507], [4.345, 7.82, 13.954], [1.753, 1.47, 18.559], [8.497, 7.888, 16.531], [5.561, 9.116, 21.013], [9.06, 9.119, 21.002], [5.861, 2.969, 14.743], [2.519, 5.144, 17.163], [4.338, 0.589, 17.734], [3.812, 6.449, 22.112], [2.055, 7.748, 22.482], [9.054, 2.499, 22.494], [7.307, 7.704, 20.523], [0.207, 7.073, 18.497], [8.802, 6.526, 18.752], [9.062, 5.31, 22.535], [3.81, 4.978, 20.722], [7.764, 5.341, 16.682], [9.062, 7.75, 22.472], [3.671, 8.018, 18.291], [3.808, 2.451, 20.532], [2.06, 9.116, 21.008], [5.2, 0.942, 14.775], [0.389, 5.188, 17.629], [0.765, 7.669, 16.567], [5.52, 8.634, 18.954], [7.482, 8.434, 18.168], [9.062, 0.055, 22.533], [5.562, 5.303, 22.536], [9.371, 9.087, 18.862], [4.96, 2.406, 12.752], [7.445, 2.126, 18.331], [2.057, 0.053, 22.536], [2.148, 5.591, 15.236], [7.311, 4.982, 20.72], [0.314, 7.704, 20.519], [5.558, 2.496, 22.486], [9.059, 3.867, 21.016], [5.909, 8.544, 16.492], [1.086, 2.94, 16.275], [4.628, 8.764, 12.76], [8.444, 2.929, 12.635], [2.539, 2.682, 15.659], [3.096, 8.89, 16.5], [7.497, 3.144, 13.806], [8.454, 5.213, 18.044], [6.622, 5.647, 12.64], [5.616, 3.117, 18.865], [7.622, 0.206, 11.295], [2.787, 1.867, 14.421], [0.45, 1.272, 14.326], [8.799, 3.795, 18.709], [5.994, 8.595, 12.071], [4.038, 1.205, 13.669], [0.502, 9.127, 13.008], [7.224, 0.04, 17.892]]}, "run_times": ["melt and quench of 2 cells with the learned potential PET-MAD, 64 runs (160 atoms): 2,404 to 5,234 s each on 4 vCPUs (AMD EPYC, Intel Xeon).", "r²SCAN relaxation, 128 runs (160 atoms): 104 to 851 s each on 16 vCPUs (AMD EPYC, Intel Xeon).", "HSE06 single point, 4 runs (160 atoms): 372 to 573 s each on 16 vCPUs (AMD EPYC, Intel Xeon)."]}